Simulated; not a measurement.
{"formula": "BaCl2", "space_group": "Fm-3m", "property": "surface energy and band edges", "of": {"face": "(1 1 1)", "termination": "Cl, with Ba at 1.05 Å beneath it as cut"}, "method": {"name": "r²SCAN+rVV10 on a slab, with HSE06 for the band edges that are marked so", "program": "dft", "known_error": "In our tests on ten faces, ionisation energies were on average 0.4 eV off in HSE06 and 0.8 in r²SCAN, and up to 1.1 and 1.7 too low (MgO), and seven faces' affinities 0.3 and 0.4 eV off on average, and up to 0.9 and 1.2; the surface energy is untested."}, "notes": ["The cut breaks 8.7 Ba–Cl (3.16 Å) bonds per nm², for the two new faces together.", "The slab is bare and stoichiometric. A learned potential (PET-OMat) chose its cut and starting positions, from which r²SCAN+rVV10 relaxed it, with its middle held. A reconstruction may have been missed.", "The remaining notes are on the crystal's structure and ground state.", "A real form can lie above another if it is made at high pressure or temperature. DFT can also misrank two forms, as r²SCAN puts rutile above anatase, and hcp Co above bcc.", "The gap of a halide in r²SCAN+rVV10 is typically 25 to 35% too narrow, by our tests."], "structure": {"cell": {"a": 7.291}, "sites": [["Ba", "4a", 0, 0, 0], ["Cl", "8c", 0.25, 0.25, 0.25]], "relaxed_in": "r²SCAN+rVV10", "starting_structure": "a measured one from the Crystallography Open Database", "slab": {"atoms": 18, "thickness_A": 25.3, "surface_cell": {"a": 5.16, "b": 5.16, "gamma": 120.0}}}, "values": {"surface_energy_J_per_m2": 0.29, "ionisation_energy_eV": 7.57, "electron_affinity_eV": 1.58, "ionisation_energy_hse06_eV": 8.13, "electron_affinity_hse06_eV": 1.21, "gap_at_face_eV": 5.98, "tensile_surface_stress_averaged_over_directions_N_per_m": 0.7, "outer_atoms_move_out_from_slab_middle_A": {"Cl": 0.03}}, "ground_state": {"method": "r²SCAN+rVV10", "program": "dft", "energy_above_hull_meV_per_atom": 15, "magnetic_order": "none"}, "notes_on_the_results": {"notes": ["The remaining notes are on the crystal's structure and ground state.", "The crystal lies 15 meV per atom above another structure of this formula, a measured one (COD 1528836) in space group Pnma."]}, "run_times": {"this_property": ["The learned potential PET-OMat, first guess at the structure, which DFT may not use (3 atoms): 8 s on 4 vCPUs (Intel Xeon).", "The learned potential PET-OMat, screening and relaxations of candidate slabs, 3 runs (at most 128 atoms): from 26 s (1 face) to 85 s (8 faces) on 16 vCPUs (Intel Xeon), summing to 2.3 min.", "r²SCAN+rVV10 relaxation in a fixed cell, 3 runs (cell with vacuum): from 32 s (12 atoms, 16 k-points, 4 steps) to 1.9 min (36 atoms, 8 k-points, 5 steps) on 4 vCPUs, summing to 4.3 min.", "r²SCAN+rVV10 relaxation in a fixed cell, 5 runs (cell with vacuum): from 8 s (18 atoms, 16 k-points, 2 steps) to 37 s (48 atoms, 8 k-points, 4 steps) on 16 vCPUs (AMD EPYC), summing to 92 s.", "r²SCAN+rVV10 single point, 11 runs: from 5 s (3 atoms, 96 k-points) to 30 s (24 atoms, 12 k-points, cell with vacuum) on 4 vCPUs, summing to 2.5 min.", "r²SCAN+rVV10 single point, 5 runs (cell with vacuum): from 11 s (27 atoms, 9 k-points) to 21 s (48 atoms, 8 k-points) on 16 vCPUs (AMD EPYC), summing to 83 s.", "r²SCAN+rVV10 single point with band energies, 4 runs (cell with vacuum): from 11 s (18 atoms, 16 k-points, bands at 12 k-points) to 49 s (48 atoms, 8 k-points, bands at 18 k-points) on 16 vCPUs (AMD EPYC), summing to 1.9 min.", "r²SCAN+rVV10 single point with band energies (3 atoms, 4×4×4 k-mesh, bands at 1 k-point): 5 s on 4 vCPUs (AMD EPYC).", "HSE06 single point with band energies (3 atoms, 4×4×4 k-mesh, bands at 2 k-points): 6 s on 16 vCPUs (AMD EPYC).", "HSE06 single point, 4 runs (cell with vacuum): from 11 s (12 atoms, 9 k-points) to 46 s (27 atoms, 9 k-points) on 16 vCPUs (AMD EPYC), summing to 1.9 min.", "Together these used 2.9 vCPU-hours.", "These runs were for 4 cuts of its faces together."]}}